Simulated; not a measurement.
{"formula": "BiMnO3", "space_group": "C2/c", "property": "relaxed structure and ground state", "method": {"name": "BEEF-vdW", "program": "VASP 6.6.1", "in_general": "The crystal is relaxed with density functional theory in VASP, a plane-wave PAW code, using BEEF-vdW, a nonlocal van der Waals functional that was trained on molecules, solids and surfaces, with spin. DFT starts from a learned potential's guess (PET-MAD or PET-OMat) where that lies near the starting structure, and from the starting structure too where the guess goes far. A few collinear magnetic orders are tried wherever a moment survives, and the relaxation keeps the starting symmetry unless such an order lowers it. All this is at 0 K, for perfectly ordered crystals, without zero-point energy, spin–orbit coupling or a Hubbard U. VASP gives the energies, forces and stresses, and our own optimiser moves the atoms and the cell, with the stress corrected for the finite cutoff.", "caveats": ["The ground state's runs didn't search the filling of the open d or f shell, so a state of lower energy, perhaps with a gap, may have been missed."]}, "values": {"volume_Å3_per_atom": 12.73, "density_g_per_cm3": 8.13, "formation_energy_eV_per_atom": -1.468, "band_gap_eV": 0.0, "magnetic_order": "ferromagnetic", "net_spin_moment_μB_per_formula_unit": 4.0, "largest_atomic_spin_moment_μB": 3.67}, "structure": {"cell": {"a": 9.726, "b": 5.632, "c": 9.808, "beta": 108.54}, "sites": [["Bi", "8f", 0.1347, 0.2089, 0.6281], ["Mn", "4c", 0.25, 0.25, 0], ["Mn", "4e", 0, 0.241, 0.25], ["O", "8f", 0.0897, 0.1929, 0.0837], ["O", "8f", 0.1562, 0.466, 0.3757], ["O", "8f", 0.1497, 0.0355, 0.8421]], "relaxed_in": "BEEF-vdW", "starting_structure": "a calculated one from the Materials Project", "before_relaxation": {"space_group": "C2/c", "cell": {"a": 9.709, "b": 5.7, "c": 10, "beta": 110.85}, "sites": [["Bi", "8f", 0.137, 0.2177, 0.6236], ["Mn", "4c", 0.25, 0.25, 0], ["Mn", "4e", 0, 0.213, 0.25], ["O", "8f", 0.096, 0.1747, 0.079], ["O", "8f", 0.1464, 0.4334, 0.3716], ["O", "8f", 0.1494, 0.0433, 0.8344]]}}, "notes_on_the_results": {"notes": ["Relaxed BiMnO₃: space group C2/c, 20 atoms in the primitive cell, 12.73 Å³ per atom, 8.13 g/cm³", "Neighbours: Bi has 8 O at 2.27 to 3.03 Å [1 more O at 3.17 Å]. Mn1 has 6 O (2 at 1.96, 2 at 2.01 and 2 at 2.04 Å) [MnO₆ octahedron, angles 84 to 96°]. Mn2 has 6 O (2 at 2.06, 2 at 2.10 and 2 at 2.13 Å) [MnO₆ octahedron, angles 81 to 104°]. O1 has 2 Mn at 2.01 and 2.10 Å (150° apart) and 2 Bi at 2.32 and 2.49 Å. O2 has 2 Mn at 2.04 and 2.06 Å (161° apart) and 3 Bi (1 at 2.27, 1 at 2.93 and 1 at 2.99 Å). O3 has 2 Mn at 1.96 and 2.13 Å and 3 Bi (1 at 2.28, 1 at 2.73 and 1 at 3.03 Å). The shortest Bi–Mn distance is 3.23 Å, Bi–Bi 3.81 Å and Mn–Mn 3.96 Å.", "Formation energy: −1.468 eV per atom, from rhombohedral Bi (space group R-3m), α-Mn (space group I-43m, taken as ferrimagnetic, unlike the real metal) and O₂ molecules.", "Magnetism: ferromagnetic, with a net moment of 4.00 μB per formula unit (μ₀M = 0.732 T). The pairs that O bridges at over 140° are Mn–O–Mn at 3.97 Å (150 to 153°) and 4.04 Å (161°). The moments within atomic spheres, whose radii are about 0.4 of each atom's shortest bond and so grow with it, are Mn1 3.10, Mn2 3.67, O2 0.03 μB.", "This is the lowest state found from 15 collinear starts. On the structure relaxed from parallel spins, rougher runs with fewer k-points give the states these energies in meV per Mn, by the share of pairs that are opposed: parallel, 0; 1/4 of Mn1–Mn2 at 3.97 Å, none at 4.04 Å and 3/8 of Mn2–Mn2 at 5.62 Å, +19.3; half of Mn1–Mn2 at 3.97 Å, none at 4.04 Å and 3/4 of Mn2–Mn2 at 5.62 Å, +55; all of Mn1–Mn2 at 3.97 Å, all at 4.04 Å and none of Mn2–Mn2 at 5.62 Å, +251. With each relaxed and with the full k-points, the best other state of short period lies 31 meV per Mn higher. An order that turns over less often, as with two layers up and two down, or unevenly, as with one spin in four, lies closer to parallel spins, at +12.3 meV per Mn with the full k-points, but isn't counted as the best other state. The list leaves out further states, from +62 up.", "Band gap (BEEF-vdW): none, as the valence and conduction bands overlap, by at least 0.18 eV. The density of states at the Fermi level, averaged over about 0.1 eV, is 0.09 per eV per atom. Its spin polarisation is 100%, in favour of the majority spin. It is a half-metal: the minority spin has a gap of 2.50 eV, with the Fermi level 1.73 eV above the gap's lower edge."]}, "run_times": {"this_calculation": ["VASP, BEEF-vdW single point, 22 runs (spin-polarised): from 75 s (20 atoms, 24 k-points, light settings) to 2.3 h (80 atoms, 48 k-points) on 32 vCPUs, summing to 6.5 h.", "The learned potential PET-OMat, finite-difference Hessian to precondition DFT's relaxation, 7 runs: from 9 s (20 atoms) to 21 s (80 atoms) on 4 vCPUs, summing to 1.7 min.", "VASP, BEEF-vdW relaxation, 7 runs (spin-polarised): from 40 min (20 atoms, 81 k-points, 13 steps) to 9.9 h (80 atoms, 24 k-points, 8 steps) on 32 vCPUs, summing to 20 h.", "VASP, BEEF-vdW single point with band energies (20 atoms, 192 k-points, bands at 304 k-points, spin-polarised): 52 min on 32 vCPUs (AMD EPYC).", "Together these used 885 vCPU-hours."]}}